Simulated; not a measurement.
{"property": "XPS core-level shifts at a defect", "host": "4H-SiC", "formula": "SiC", "space_group": "P6_3mc", "defect": "As on a site of Si next to an interstitial C", "symbol": "As_Si–C_i(-1)", "charge": -1, "series": ["Core-level shifts of As in 4H-SiC", "Core-level shifts of the host's atoms around a guest on a site of Si next to an interstitial C in 4H-SiC"], "method": "Every value is calculated by DFT, and not measured, in the plane-wave PAW program VASP 6.6.1. The cell has 160 sites, on a lattice from r²SCAN in our DFT code, with one mean-value k-point, a cutoff of 410 eV and the PAW files As_GW, C and Si_GW. The start is the lowest state of this charge in an earlier search of many sites, shapes and spins, in r²SCAN and HSE06. Its relaxation is in the meta-GGA r²SCAN, as a closed shell. That state's bonds, charges and core levels are used to choose at most three atoms, within 5.5 Å of the defect. On that structure, r²SCAN, the screened hybrid HSE06 and the GGA PBEsol give each one's binding energy as the difference of two total energies (ΔSCF), without and with a whole core hole. Its electron leaves the cell, the valence electrons relax, and the atoms and the other core electrons are held. The hole has no spin, and there is no spin–orbit coupling. Such an energy holds a constant of the PAW file, so only its shift is given, from a reference in the same supercell. Our own code aligns each cell with the perfect one by its far atoms' core levels, and takes out the potential of a charged defect's images, as Kumagai and Oba's point charges (Phys. Rev. B 89, 195205) in the crystal's calculated static permittivity. Bader charges are from critic2, with the smooth valence density summed in the whole density's basins, so they can differ from all-electron ones. The warm-ups start from neutral atoms' density, which in a charged cell draws a harmless warning from VASP's mixer (BRMIX).", "definitions": "A positive shift is to a higher binding energy. It's that between two peaks of one sample, with one Fermi level, in the limit of few defects. A defect that moves the Fermi level also moves all the peaks together, which isn't counted. A charged defect's own potential is counted, with no screening by free carriers or by a nearby defect of the other sign. The initial-state part is from the Kohn–Sham core level in the ground state, and the screening part is the rest, which is negative where the electrons screen the hole better than at the reference. The final state is the one that an SCF with a closed shell reached, and there are no satellites, widths or intensities. Few atoms lie beside a dilute defect, so a shift doesn't show that its peak could be seen. A small v is a vacancy.", "lab_check": "This method missed its lab check, whose mark was a mean miss of 25%. On 36 shifts of a host's atom with one or two known bonds changed, r²SCAN's mean miss was 0.63 eV, or 56% of the measured shifts' mean size (59% in HSE06 and 52% in PBEsol). Of the 34 that were measured at 0.3 eV or more, it gave 33 the right sign and 1 almost no shift, but it gave the smaller shift of Si–H in silicon the wrong sign. All are lines of O, C, Si, Ge or As, so no metal's line was checked, and none was measured at a lone defect in a bulk crystal. They are of the same bond at a surface, at an interface or in a film, where its strain, screening and charge differ. Our shift was too large in 13 of the 14 where our defect was charged (mostly O–H), and too small in 15 of the 22 where it was neutral. On 6 shifts between two forms of a guest, mostly in heavily doped or implanted samples, r²SCAN's mean miss was 2.55 eV (89%), with every sign right. Most of that miss is from two shifts in SiO₂ between forms of opposite charge, which it made about 2.5 times too large.", "known_error": "In our tests in r²SCAN, a cell about twice as large moved 35 shifts at 16 charged defects by a mean 0.02 eV (1.5% of their mean size) and at most 0.08, and 12 shifts at 6 neutral ones by a mean 0.04 eV (6%) and at most 0.15, at a deep defect in silicon. A cutoff of 600 eV with harder PAW files for the light elements moved 20 shifts by a mean 0.01 eV (0.7%). Like atoms' core levels in the perfect cells differ by up to 0.04 eV, and mostly by under 0.01, so a shift of under 0.1 eV means little. Searching 61 defects again, with three times the random moves, found a lower state at 7 of their 183 stable charges (4%).", "notes": ["This PAW file for As freezes the shallow 3d shell that holds the hole, which can put its shifts off, above all beside O or F. ", "In our tests on a few gas molecules, the frozen core of this PAW file for Si made Si 2p shifts about 10% larger than all-electron ΔSCF's in PySCF with bonds to F or Cl, and about 20% with bonds to O."], "lines": [{"line": "As 3d", "atom": "As2", "which": "the defect's own As", "neighbours_in_r²SCAN": "4 C at 1.74 to 1.94 Å", "Bader_charge_in_r²SCAN_e": 1.28, "against": "the line of As_Si(+1) in the same crystal", "shift_eV": {"r²SCAN": -1.91, "HSE06": -1.94, "PBEsol": -1.8}, "agreement_between_methods": "The three methods agree on the sign. They span 0.14 eV, or 7% of their mean size.", "parts_in_r²SCAN_eV": {"initial_state": -1.78, "screening": -0.13}, "alignment_and_images_included_in_r²SCAN_eV": -0.62, "reference_sites_in_r²SCAN": [{"neighbours": "4 C at 1.92 Å", "Bader_charge_e": 1.34}]}, {"line": "C 1s", "atom": "C1", "which": "part of the defect itself, on no site of C's own or sharing one", "neighbours_in_r²SCAN": "1 C at 1.46 Å, 1 As at 1.74 Å and 2 Si at 1.94 to 1.96 Å", "Bader_charge_in_r²SCAN_e": -1.46, "against": "the mean line of C's sites in the perfect crystal", "shift_eV": {"r²SCAN": -1.38, "HSE06": -1.46, "PBEsol": -1.22}, "agreement_between_methods": "The three methods agree on the sign. They span 0.24 eV, or 18% of their mean size.", "parts_in_r²SCAN_eV": {"initial_state": -1.1, "screening": -0.28}, "alignment_and_images_included_in_r²SCAN_eV": -0.28, "reference_sites_in_r²SCAN": [{"share": 0.5, "neighbours": "4 Si at 1.88 to 1.90 Å", "Bader_charge_e": -2.73, "shift_from_the_mean_eV": -0.03}, {"share": 0.5, "neighbours": "4 Si at 1.89 Å", "Bader_charge_e": -2.73, "shift_from_the_mean_eV": 0.03}]}, {"line": "Si 2p", "atom": "Si8", "which": "the Si whose bonds the defect changes most, or one of several such, which is on or near a site of its own, 2.0 Å from the nearest part of the defect", "neighbours_in_r²SCAN": "5 C at 1.86 to 1.96 Å", "Bader_charge_in_r²SCAN_e": 2.79, "against": "the line of Si on the same kind of site in the perfect crystal", "shift_eV": {"r²SCAN": -0.69, "HSE06": -0.71, "PBEsol": -0.65}, "shift_from_the_mean_line_of_all_its_sites_eV": {"r²SCAN": -0.67, "HSE06": -0.69, "PBEsol": -0.63}, "agreement_between_methods": "The three methods agree on the sign. They span 0.06 eV, or 9% of their mean size.", "parts_in_r²SCAN_eV": {"initial_state": -0.6, "screening": -0.09}, "alignment_and_images_included_in_r²SCAN_eV": -0.26, "reference_sites_in_r²SCAN": [{"share": 0.5, "neighbours": "4 C at 1.88 to 1.89 Å", "Bader_charge_e": 2.74, "shift_from_the_mean_eV": -0.02}, {"is_this_atom's": true, "share": 0.5, "neighbours": "4 C at 1.89 to 1.90 Å", "Bader_charge_e": 2.73, "shift_from_the_mean_eV": 0.02}]}], "structure_in_r²SCAN": {"shape": "One C lies between the sites, with 1 C at 1.46 Å, 1 As at 1.74 Å and 2 Si at 1.94 to 1.96 Å. One As lies 0.42 Å from a 4-fold site of Si, with 4 C at 1.74 to 1.94 Å. Those two atoms are 1.74 Å apart. The site of Si that holds As is of kind 2 of 2, which has 4 C at 1.89 to 1.90 Å in the perfect crystal.", "largest_force_eV_per_Å": 0.02, "triplet_above_the_closed_shell_at_this_structure_and_k_point_eV": 1.55, "nearest_and_most_shifted_atoms": {"columns": "atom, x, y and z (Å from the defect's middle), Bader charge (e), and initial-state shift (eV; As 3d, C 1s and Si 2p) from its own site in the perfect crystal, or for one of the defect's own atoms from its reference", "rows": ["C1 -0.068 0.867 0.055 -1.46 -1.10", "As2 0.068 -0.867 -0.055 +1.28 -1.78", "C3 0.148 1.775 -1.066 -2.04 -1.18", "C4 -1.527 -1.529 -0.887 -2.29 +0.24", "C5 1.690 -1.479 -0.877 -2.28 +0.34", "Si6 0.080 1.240 1.948 +2.71 -0.61", "C7 0.089 -0.724 1.882 -2.23 -0.19", "Si8 -1.448 2.225 -0.216 +2.79 -0.60", "Si9 1.679 2.324 -0.264 +2.77 -0.68", "C10 -1.502 2.273 1.692 -2.72 -0.96", "C11 1.678 2.252 1.640 -2.72 -0.71", "Si12 1.664 -3.223 -0.215 +2.74 -0.30", "Si13 -1.496 -3.260 -0.222 +2.75 -0.27", "Si14 0.098 1.377 -2.810 +2.75 -0.68", "Si15 -1.494 -1.461 2.379 +2.77 -0.47", "Si16 1.676 -1.449 2.381 +2.77 -0.48", "C17 -1.479 4.030 -0.847 -2.74 -0.78", "C18 1.687 4.091 -0.863 -2.76 -0.71"]}, "references": {"As_Si(+1)": "One As lies on a 4-fold site of Si, with 4 C at 1.92 Å. The site of Si that holds As is of kind 1 of 2, which has 4 C at 1.88 to 1.89 Å in the perfect crystal."}, "primitive_cell_Å": ["3.0779 0.0000 0.0000", "-1.5390 2.6655 0.0000", "0.0000 0.0000 10.0772"], "supercell_matrix": [[0, 4, 0], [2, -1, -1], [-5, -2, 0]], "nearest_image_Å": 12.3}, "run_times": ["r²SCAN relaxation in VASP, with core levels and a triplet's single point, 2 runs (160 to 161 atoms): 370 to 716 s each on 16 vCPUs (AMD EPYC).", "r²SCAN relaxation of the perfect cell in VASP, with core levels and Bader charges (160 atoms): 369 s on 16 vCPUs (AMD EPYC).", "r²SCAN single point in VASP, and its Bader charges in critic2, 3 runs (160 to 161 atoms): 198 to 277 s each on 16 vCPUs (AMD EPYC).", "r²SCAN single points without a core hole and with each, in VASP, from a semilocal warm-up, 4 runs (160 to 161 atoms): 379 to 752 s each on 16 vCPUs (AMD EPYC).", "HSE06 single point without a core hole, in VASP, from a semilocal warm-up, 3 runs (160 to 161 atoms): 331 to 651 s each on 16 vCPUs (AMD EPYC, Intel Xeon).", "HSE06 single point with a core hole, in VASP, from a semilocal warm-up, 8 runs (160 to 161 atoms): 322 to 755 s each on 16 vCPUs (AMD EPYC).", "PBEsol single points without a core hole and with each, in VASP, from a semilocal warm-up, 4 runs (160 to 161 atoms): 191 to 450 s each on 16 vCPUs (AMD EPYC, Intel Xeon).", "PBEsol single point without a core hole, in VASP, from a semilocal warm-up (160 atoms): 72 s on 16 vCPUs (AMD EPYC)."]}